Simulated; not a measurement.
{"fragment": "F2", "formula": "F2", "face": "δ-Ni₂Si(100)", "about": "Part of a network of reactions for the thermal atomic layer deposition of Ni2Si on itself. The slab was cut from the crystal at rev-vdW-DF2's lattice (a = 5.016, b = 3.715, c = 7.040 Å), and is 6.9 Å thick, with its lowest 44% of atoms held and Ni outermost. In rev-vdW-DF2 it had the lowest surface energy, by only 1 to 3%, of 57 endings of 9 low-index faces that aren't polar, each in its smallest cell, at chemical potentials midway between those of the film's equilibria with its two neighbouring solids. In rev-vdW-DF2's tests of this slab with Cl, CO and an adatom, a finer k-mesh than the energies' moved an energy of adsorption by up to 0.007 eV (0.5%), a wider cell (where the site was the same) by 0.009 eV (0.7%), and more held layers by 0.07 eV (5.0%), where the percentages are of those energies' mean size. The film is taken to be this form of the crystal, though it may grow in another, or be amorphous.", "method": "Plane-wave PAW DFT. rev-vdW-DF2 made the structures and vibrations, from starts that learned potentials proposed, and r²SCAN+rVV10, optB88-vdW and RPBE are single points on those structures. optB88-vdW is close kin to rev-vdW-DF2, so their agreement shows little, and RPBE has no dispersion, so it binds large fragments too weakly. A star marks what is adsorbed. Each fragment is alone in its cell on a clean face, where a film that grows is crowded and rough. Energies are electronic, with no zero-point energy unless they say so. The slab is Ni48Si24, with its lowest 32 atoms held, in a cell of 1.05 nm² by 22.5 Å, with a dipole correction. Its k-mesh is 2×2 shifted for structures and 3×3 for energies, which are extrapolated from a Gaussian smearing of 0.2 eV. Each energy had a search for lower electronic states. rev-vdW-DF2's also tested for a magnet, and the other methods have spin only where it found one. Free molecules and solids were relaxed in rev-vdW-DF2 too, in cells and meshes of their own, and each method has one cutoff for them and the slab. Atoms count as bonded within 1.22 times the sum of their covalent radii plus 0.1 Å, and hollows of different stacking aren't told apart. Wavenumbers are with the slab held still, so by the reduced mass the stretch of a bond to one of its atoms is too low, by up to about half where that atom is much the lighter.", "search": "The learned potential PET-MAD relaxed 40 starts, which were made by docking it at random sites. Another learned potential relaxed 48 more starts. DFT relaxed 4 of the proposed structures.", "known_errors": ["Against 9 binding energies of H, O and small molecules on Ru, Rh and Ir, derived from measurements, the mean absolute error was 0.33 eV (29% of the mean size) in rev-vdW-DF2, 0.49 (43%) in r²SCAN+rVV10, 0.33 (29%) in optB88-vdW and 0.29 (25%) in RPBE. In rev-vdW-DF2, all of them were too strong. RPBE's error is mostly that of NH₃ and two alkanes, which it binds too weakly or not at all. In rev-vdW-DF2, 7 differences between them of over 0.2 eV (0.61 on average) were 25% off, and 100% had the right sign. So rev-vdW-DF2 missed our pass mark (0.2 eV and 25%, with differences under 50% off and 85% right in sign). Trends between faces are barely tested. No measured case had a halogen, a precursor or a large ligand, or was on Mo or a compound.", "A random 75 early fragments were searched again, about three times as hard and from another seed. In rev-vdW-DF2 that found a state over 0.1 eV lower (3% of a mean formation energy) in 6 of them, by at most 0.8 eV. The larger ones among them had had about 50 to 65 starts on PET-MAD, where later ones have 112."], "first_starts_that_became_something_else_on_PET-MAD": {"2 F*": 40}, "outcome": "No minimum was found in which it stays whole. In rev-vdW-DF2 the lowest of its starts relaxed to 2 F*.", "run_times": ["a search for a fragment's poses with the learned potential PET-MAD (74 atoms): 207 s on 16 vCPUs (Intel Xeon).", "relaxations with a learned potential, and not DFT (74 atoms): 8 s on one shared H100.", "rev-vdW-DF2 relaxation of a slab, 5 runs (72 to 74 atoms): 23 to 267 s each on 16 vCPUs (AMD EPYC, Intel Xeon).", "rev-vdW-DF2 single point on a slab, with a search for lower electronic states, 2 runs (72 atoms): 21 to 200 s each on 16 vCPUs (AMD EPYC).", "r²SCAN+rVV10 single point on a slab, with a search for lower electronic states (72 atoms): 89 s on 16 vCPUs (AMD EPYC).", "optB88-vdW single point on a slab, with a search for lower electronic states (72 atoms): 32 s on 16 vCPUs (AMD EPYC).", "RPBE single point on a slab, with a search for lower electronic states (72 atoms): 26 s on 16 vCPUs (AMD EPYC)."]}